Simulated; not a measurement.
{"formula": "Ti5GaSb3", "space_group": "P6_3/mcm", "property": "Mössbauer parameters", "of": {"nucleus": "121Sb"}, "method": {"name": "r²SCAN", "program": "dft", "known_error": "In our tests its isomer shifts missed 16 measured ones by 0.5 mm/s on average, and its quadrupole couplings missed 83 measured ones of various elements, three of them Sb's, by 10% in the median."}, "notes": ["The parameters are for atoms at rest. Velocities are for the γ ray of 37.13 keV. The coupling is eQVzz, for the ground level's tabulated quadrupole moment Q of −543 mb (Stone, IAEA, INDC(NDS)-0833, 2021).", "The isomer shift is against InSb, from the density at the nucleus by a straight line that is fitted to the measured shifts of 16 sites. In our tests that line put InSb itself at +0.47 mm/s, and not at zero. How well it ranks similar crystals hasn't been tested.", "Spin–orbit coupling is left out, which can move the gradients at and beside Sb. In our tests it moved some heavy elements' by next to nothing, and Bi's in Bi₂Se₃ by over half."], "structure": {"cell": {"a": 8.205, "c": 5.503}, "sites": [["Ti", "4d", "1/3", "2/3", 0], ["Ti", "6g", 0.2687, 0, 0.25], ["Ga", "2b", 0, 0, 0], ["Sb", "6g", 0.6114, 0, 0.25]], "relaxed_in": "r²SCAN", "starting_structure": "a calculated one from the Open Quantum Materials Database"}, "values": {"sites": {"Sb": {"isomer_shift_mm_per_s": 1.88, "quadrupole_coupling_mm_per_s": 3.5, "Vzz_1e21_V_per_m2": -7.99, "asymmetry": 0.62, "Vzz_axis": "at right angles to c"}}}, "ground_state": {"method": "r²SCAN", "program": "dft", "energy_above_hull_meV_per_atom": 0, "magnetic_order": "none"}, "notes_on_the_results": {"notes": ["By Löwdin's projections, Sb's valence shell holds 1.52 s and 3.72 p electrons, of which the p orbital along the axis of Vzz holds 1.32 electrons, and the two across it 1.20 each on average. These counts move charge from anions to cations, so they compare only between sites with like neighbours, and to about 0.03 electron. In our tests an imbalance of under 0.2 electron followed the gradient poorly. In a few test crystals an s electron was worth about −19 mm/s of shift, and a p electron +1."]}, "run_times": {"this_property": ["r²SCAN single point with electric field gradients (18 atoms, 768 k-points): 20 s on 16 vCPUs (AMD EPYC).", "r²SCAN single point with electric field gradients (18 atoms, 324 k-points): 36 s on 4 vCPUs (AMD EPYC).", "r²SCAN single point (18 atoms, 324 k-points): 59 s on 4 vCPUs (AMD EPYC).", "Together these used 12 vCPU-minutes."]}}